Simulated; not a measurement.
{"formula": "La2Fe2Co15", "space_group": "R-3m", "property": "electric field gradients and quadrupole couplings", "method": {"name": "r²SCAN", "program": "dft", "known_error": "In our tests on 74 crystals, none a known magnet or with a U, 83 quadrupole couplings lay typically 10% from the measured ones, but small ones can be far off, and in four salts with nearly degenerate d orbitals Fe's Mössbauer splittings were mostly 1.6 to 3 times too large."}, "notes": ["The gradients are for atoms at rest. Vzz is the tensor's principal value of largest size. A coupling is the size of eQVzz/h, for the isotope's tabulated quadrupole moment Q (Stone, IAEA, INDC(NDS)-0833, 2021). A site's number counts its element's sites in the structure's order.", "The gradients are those of the magnetic state, whose order, uneven filling of the orbitals or slight distortion can give a site a gradient or an asymmetry that the structure's symmetry forbids. Where it makes a site's atoms differ, the largest is given. An NQR line leaves out the hyperfine field of that order, which would split it.", "The remaining notes are on the crystal's structure and ground state.", "r²SCAN puts the magnetic metals Cr, Fe and Co too low in energy beside many of their compounds, so one that has been made can seem unstable, most of all where that element is among its competing phases.", "r²SCAN can give a metal moments that are too large, or that the real one lacks, and can choose the wrong order."], "caution": "Some of these results are doubtful; see the notes after them.", "structure": {"cell": {"a": 8.455, "c": 12.242}, "sites": [["La", "6c", 0, 0, 0.3484], ["Fe", "6c", 0, 0, 0.0973], ["Co", "9d", 0.5, 0, 0.5], ["Co", "18f", 0.2815, 0, 0], ["Co", "18h", 0.1623, 0.8377, 0.1764]], "relaxed_in": "r²SCAN", "starting_structure": "a calculated one from the Alexandria database"}, "values": {"sites": {"La": {"Vzz_1e21_V_per_m2": 7.7, "asymmetry": 0.0, "isotope": "139La", "quadrupole_coupling_size_MHz": 38.4, "highest_NQR_line_MHz": 8.22}, "Fe": {"Vzz_1e21_V_per_m2": 1.75, "asymmetry": 0.0}, "Co1": {"Vzz_1e21_V_per_m2": 5.85, "asymmetry": 0.66, "Vzz_axis": "at 64° to its shortest bond (to Co)", "isotope": "59Co", "quadrupole_coupling_size_MHz": 59.5, "highest_NQR_line_MHz": 12.1}, "Co2": {"Vzz_1e21_V_per_m2": -2.91, "asymmetry": 0.1, "Vzz_axis": "along c", "isotope": "59Co", "quadrupole_coupling_size_MHz": 29.6, "highest_NQR_line_MHz": 6.33}, "Co3": {"Vzz_1e21_V_per_m2": 6.0, "asymmetry": 0.77, "Vzz_axis": "at 72° to its shortest bond (to Co)", "isotope": "59Co", "quadrupole_coupling_size_MHz": 60.9, "highest_NQR_line_MHz": 12.2}}}, "ground_state": {"method": "r²SCAN", "program": "dft", "energy_above_hull_meV_per_atom": 54, "magnetic_order": "ferromagnetic"}, "notes_on_the_results": {"notes": ["By Löwdin's projections, Co1's d orbitals hold 7.77 electrons, and dxy + dx²−y² − (dxz + dyz)/2 − dz² is +0.05, with z along the axis of Vzz; Co2's d orbitals hold 7.76 electrons, and dxy + dx²−y² − (dxz + dyz)/2 − dz² is +0.05, with z along the axis of Vzz; Co3's d orbitals hold 7.75 electrons, and dxy + dx²−y² − (dxz + dyz)/2 − dz² is +0.08, with z along the axis of Vzz. These counts move charge from anions to cations, so they compare only between sites with like neighbours, and to about 0.03 electron. A positive imbalance makes Vzz more positive, but uneven p orbitals, which aren't counted, often outweigh it.", "At La and Fe, a coarser mesh of k-points may change the gradient by up to a quarter, or by 0.04 × 10²¹ V/m² where it is small."]}, "run_times": {"this_property": ["r²SCAN single point with electric field gradients, 2 runs (19 atoms, spin-polarised): 81 s (400 k-points) and 2.0 min (864 k-points) on 16 vCPUs (AMD EPYC).", "r²SCAN single point (19 atoms, 400 k-points, spin-polarised): 88 s on 16 vCPUs (AMD EPYC).", "Together these used 77 vCPU-minutes."]}}